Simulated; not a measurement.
{"formula": "Cr2B", "space_group": "I4/mcm", "property": "dilute substitutional solute", "of": {"solute": "Si"}, "method": {"name": "r²SCAN supercell, relaxed in a fixed cell and corrected for its strain", "program": "dft", "known_error": "In pure non-magnetic metals, plain r²SCAN missed 22 measured heats of solution by 0.13 eV on average and up to 0.5, 32 changes of volume by 0.6 Å³ and up to 3.8, with transition metals' the worst, and 18 bindings with a vacancy by 0.07 eV and up to 0.2, and all three heats at saturation were 0.3 to 0.7 eV too high; no compound was checked."}, "notes": ["One atom of Si took the place of one of Cr or B in a supercell of 96 atoms that repeats every 10.2 Å, and the atoms were relaxed in the fixed cell. Each of two unlike sites was calculated.", "The remaining notes are on the crystal's structure and ground state.", "A real form can lie above another if it is made at high pressure or temperature. DFT can also misrank two forms, as r²SCAN puts rutile above anatase, and hcp Co above bcc.", "r²SCAN puts the magnetic metals Cr, Fe and Co too low in energy beside many of their compounds, so one that has been made can seem unstable, most of all where that element is among its competing phases."], "structure": {"cell": {"a": 5.108, "c": 4.245}, "sites": [["Cr", "8h", 0.166, 0.666, 0], ["B", "4a", 0, 0, 0.25]], "relaxed_in": "r²SCAN", "starting_structure": "a measured one from the Crystallography Open Database"}, "values": {"replaces": "Cr", "heat_of_solution_from_its_element_eV": 0.06, "chemical_potential_of_the_replaced_atom_for_that_heat_from_its_element_eV": 0.0, "heat_of_solution_at_saturation_eV": 0.7, "change_of_volume_Å3_per_solute_atom": 0.7}, "ground_state": {"method": "r²SCAN", "program": "dft", "energy_above_hull_meV_per_atom": 66, "magnetic_order": "none"}, "notes_on_the_results": {"notes": ["Its heat of solution on Cr is 0.06 eV, counted from Si (space group Fd-3m). By these energies the host lies above a mixture of other phases, and so can't grow in equilibrium. The conditions that those would set stand in for its growth, with a chemical potential, counted from the element at 0 K, of 0.00 eV for Cr. The heat would be 0.65 eV on B. At saturation the heat on Cr is 0.70 eV, with chemical potentials, counted from the elements at 0 K, of −0.64 eV for Si and 0.00 eV for Cr, in equilibrium with elemental Cr and solid Cr₃Si from the Materials Project. The higher the heat at saturation, the less dissolves. The host lies 66 meV per atom above its competing phases of other formulas, and is taken as level with them for the chemical potentials, which is a convention: setting them by the host and some of those phases could move a heat by many times that much.", "With the Si on Cr, relaxing moves the nearest atoms: 4 B by 0.06 Å outwards; 3 Cr by 0.01 Å outwards on average. The Si ends 0.05 Å off the site, and as nearest neighbours has 4 B at 2.25 Å and 9 Cr at 2.41 to 2.69 Å. By the cell's stress and the host's bulk modulus, each atom of Si would swell the crystal by 0.7 Å³, or 7% of a mean atom's volume. The Si itself has next to no moment. The cell has a net moment of 0.52 μB. The host's largest moments, up to 0.71 μB, are on 1 Cr at 2.4 Å from the solute's site. The heat is that of this magnetic state, though a real metal may screen such moments, and the functional may overstate them.", "On B the Si would change the volume by +7.5 Å³, and has 2 B at 2.16 Å and 8 Cr at 2.28 Å.", "No site between the atoms was calculated. Each cell was relaxed again after the Si had been pushed 0.3 Å off its place, so that no symmetry could hold it. That gained no more than 0.02 eV. A lower form may still have been missed. Zero-point motion and the entropy of vibrations are left out.", "The remaining notes are on the crystal's structure and ground state.", "Another structure of this formula, one from the Materials Project in space group Fddd, lies 7 meV per atom below the crystal."]}, "run_times": {"this_property": ["Choice of a supercell: 2 s on 16 vCPUs (Intel Xeon).", "r²SCAN single point (6 atoms, 3,200 k-points): 24 s on 16 vCPUs (AMD EPYC).", "r²SCAN single point, 6 runs: from 22 s (6 atoms, 3,200 k-points) to 22 min (96 atoms, 200 k-points, spin-polarised) on 16 vCPUs (AMD EPYC), summing to 28 min.", "r²SCAN relaxation in a fixed cell, 7 runs (96 atoms, 16 k-points): from 33 s (4 steps) to 12 min (spin-polarised, 5 steps) on 16 vCPUs (AMD EPYC), summing to 20 min.", "Together these used 13 vCPU-hours.", "Its runs, timed or not, include those on the perfect crystal, but not any shared ones behind its elements' energies and its competing phases."]}}